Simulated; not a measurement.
{"formula": "Li2TiGeO5", "space_group": "P4/nmm", "property": "relaxed structure and ground state", "method": {"name": "r²SCAN0", "program": "dft", "in_general": "The crystal is relaxed with density functional theory in a plane-wave PAW code, using r²SCAN0, a hybrid of r²SCAN with a quarter of exact exchange, with spin. DFT starts from a learned potential's guess (PET-MAD or PET-OMat) where that lies near the starting structure, and from the starting structure too where the guess goes far. A few collinear magnetic orders are tried wherever a moment survives, and the relaxation keeps the starting symmetry unless such an order lowers it. All this is at 0 K, for perfectly ordered crystals, without zero-point energy, spin–orbit coupling, a Hubbard U or long-range dispersion forces. Here r²SCAN relaxes each crystal first and searches its magnetic orders. r²SCAN0 then relaxes it again on a coarser k-mesh, and its energy is corrected to the usual mesh by the change that r²SCAN shows between the two. In HSE06, where we tested it, that leaves an error of about 2 meV per atom in an insulator, and up to 20 in a metal. Where both functionals give a crystal no moments and a gap of over 0.15 eV, and r²SCAN shows that the coarser mesh displaces its structure, that is corrected in the same way."}, "values": {"volume_Å3_per_atom": 10.51, "density_g_per_cm3": 3.76, "band_gap_eV": 6.77, "least_direct_gap_eV": 7.08, "magnetic_order": "none"}, "structure": {"origin_choice": 2, "cell": {"a": 6.568, "c": 4.387}, "sites": [["Li", "4d", 0, 0, 0], ["Ti", "2c", 0.25, 0.25, 0.3899], ["Ge", "2b", 0.75, 0.25, 0.5], ["O", "2c", 0.25, 0.25, 0.7745], ["O", "8i", 0.25, 0.5366, 0.2673]], "relaxed_in": "r²SCAN0", "starting_structure": "a calculated one from the Materials Project", "before_relaxation": {"space_group": "P4/nmm", "origin_choice": 2, "cell": {"a": 6.659, "c": 4.553}, "sites": [["Li", "4d", 0, 0, 0], ["Ti", "2c", 0.25, 0.25, 0.3956], ["Ge", "2b", 0.75, 0.25, 0.5], ["O", "2c", 0.25, 0.25, 0.7726], ["O", "8i", 0.25, 0.5364, 0.2685]]}}, "notes_on_the_results": {"notes": ["Relaxed Li₂TiGeO₅: space group P4/nmm, 18 atoms in the primitive cell, 10.51 Å³ per atom, 3.76 g/cm³", "Neighbours: Li has 6 O (4 at 2.03 and 2 at 2.52 Å) [LiO₆ octahedron, uneven bonds, angles 77 to 103°]. Ti has 5 O (1 at 1.69 and 4 at 1.96 Å) [TiO₅ square pyramid]. Ge has 4 O at 1.73 Å [GeO₄ tetrahedron]. O1 has 1 Ti at 1.69 Å and 4 Li at 2.52 Å. O2 has 1 Ge at 1.73 Å, 1 Ti at 1.96 Å and 2 Li at 2.03 Å. The shortest Li–Ti distance is 2.88 Å, Li–Ge 3.19 Å, Li–Li 3.28 Å and Ti–Ge 3.32 Å.", "Formation energy: −2.580 eV per atom, from bcc Li (space group Im-3m), ω-Ti (space group P6/mmm; r²SCAN0 puts this form 25 meV per atom lower than hcp Ti), Ge (space group Fd-3m) and O₂ molecules.", "Magnetism: no moments.", "r²SCAN had relaxed the crystal to 10.73 Å³ per atom.", "Band gap (r²SCAN0): 6.77 eV, indirect, from Γ to M. The least direct gap is 7.08 eV, at Γ. On this structure r²SCAN's gap is 4.22 eV, and its least direct gap is 4.46 eV."]}, "run_times": {"this_calculation": ["r²SCAN single point, 4 runs (18 atoms): from 6 s (16 k-points) to 15 s (48 k-points, spin-polarised) on 4 vCPUs (Intel Xeon), summing to 44 s.", "r²SCAN relaxation (18 atoms, 48 k-points, 5 steps): 12 s on 4 vCPUs (Intel Xeon).", "r²SCAN0 relaxation (18 atoms, 16 k-points, 8 steps): 26 s on 16 vCPUs (AMD EPYC).", "r²SCAN single point with band energies, 3 runs (18 atoms, 48 k-points): from 5 s (bands at 12 k-points) to 24 s (bands at 60 k-points) on 4 vCPUs, summing to 35 s.", "r²SCAN0 single point with band energies (18 atoms, 45 k-points, bands at 5 k-points): 21 s on 16 vCPUs (AMD EPYC).", "Together these used 19 vCPU-minutes."]}}